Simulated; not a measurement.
{"formula": "YCuAuSi2", "space_group": "I-4m2", "property": "relaxed structure and formation energy", "method": {"name": "r²SCAN", "program": "our DFT code", "known_error": "On alloys and other crystals with few anions or none in our tests, it missed measured formation enthalpies by 0.05 eV per atom and volumes by 1.5% on average. Its competing phases and elements may have used any of our builds. Put on one zero, their energies agreed within 0.13 meV per atom in nine of ten, but about one magnetic run in fifty ended in another state."}, "notes": ["A learned potential took the relaxation's first steps, and DFT finished it. No distortion of lower symmetry was looked for, except any that an order of spins or orbitals brings, so the crystal may be unstable against one.", "The values with spin–orbit coupling rest on a further run, with no atom moved. All the others leave it out. In our tests on six compounds, our DFT code and VASP differed by 0.01 eV per atom on average in the coupling's effect on the formation energy.", "The hull is built from a list of measured and predicted phases of these elements, in the same method. Most of those were relaxed by a learned potential and then loosely by DFT, which in a few left the potential's cell as it was.", "In our tests the cohesive energies of 22 transition metals missed by 0.4 eV per atom on average, and a compound carries its elements' errors in proportion.", "The states at the Fermi level are averaged over about 0.1 eV.", "The formation energy is relative to hcp Y (ferromagnetic in r²SCAN, unlike the real metal; the moments lower that metal by about 40 meV per Y atom), fcc Cu, fcc Au and diamond Si.", "Our list of phases has no other structure of this formula, so none was compared."], "values": {"formation_energy_eV_per_atom": -0.626, "energy_above_hull_meV_per_atom": 0, "cohesive_energy_eV_per_atom": 4.78, "band_gap_eV": 0.0, "states_at_fermi_level_per_eV_per_atom": 0.2, "unenhanced_sommerfeld_coefficient_mJ_per_K2_per_mol_of_atoms": 0.46, "density_g_per_cm3": 7.94, "volume_Å3_per_atom": 16.96, "magnetic_order": "none", "formation_energy_with_spin_orbit_eV_per_atom": -0.642, "band_gap_with_spin_orbit_eV": 0.0, "states_at_fermi_level_with_spin_orbit_per_eV_per_atom": 0.2, "dimensions_of_bonding": 3, "is_polar": false, "nearest_neighbours_Å": {"Si–Si": 2.31, "Au–Si": 2.47, "Cu–Si": 2.47, "Y–Si": 3.1}, "neighbours": {"Y": "8 Si at 3.10 Å, 4 Cu at 3.27 Å and 4 Au at 3.27 Å", "Cu": "4 Si at 2.47 Å, 4 Au at 2.88 Å and 4 Y at 3.27 Å", "Au": "4 Si at 2.47 Å, 4 Cu at 2.88 Å and 4 Y at 3.27 Å", "Si": "1 Si at 2.31 Å, 2 Cu at 2.47 Å, 2 Au at 2.47 Å and 4 Y at 3.10 Å"}, "lowest_mixture_of_other_formulas": [{"formula": "YCu2Si2", "space_group": "I4/mmm", "share_of_atoms": 0.5, "formation_energy_eV_per_atom": -0.632, "structure_is_from": "the Materials Project"}, {"formula": "Y2Au6Si3", "space_group": "P-62m", "share_of_atoms": 0.22, "formation_energy_eV_per_atom": -0.58, "structure_is_from": "Alexandria"}, {"formula": "Y3Au4Si4", "space_group": "Immm", "share_of_atoms": 0.22, "formation_energy_eV_per_atom": -0.793, "structure_is_from": "OQMD"}, {"formula": "Si", "share_of_atoms": 0.06}], "energy_above_that_mixture_meV_per_atom": -7}, "structure": {"cell": {"a": 4.075, "c": 10.213}, "sites": [["Y", "2a", 0, 0, 0], ["Cu", "2c", 0, 0.5, 0.25], ["Au", "2d", 0, 0.5, 0.75], ["Si", "4e", 0, 0, 0.387]], "relaxed_in": "r²SCAN", "before_relaxation": {"source": "a calculated one from the Open Quantum Materials Database", "space_group": "I-4m2", "cell": {"a": 4.084, "c": 10.278}, "sites": [["Y", "2a", 0, 0, 0], ["Cu", "2c", 0, 0.5, 0.25], ["Au", "2d", 0, 0.5, 0.75], ["Si", "4e", 0, 0, 0.3877]]}}, "notes_on_the_results": {"notes": ["The relaxed crystal is itself among the listed phases, one from Alexandria.", "No lower state came from starting with parallel spins."]}, "run_times": {"relaxation_and_ground_state": ["The learned potential PET-MAD, first guess at the structure, which DFT may not use (5 atoms): 11 s on 4 vCPUs (AMD EPYC).", "Our DFT code, r²SCAN single point, 5 runs (5 atoms): from 7 s (400 k-points, light settings) to 16 s (1,125 k-points) on 4 vCPUs (AMD EPYC), summing to 55 s.", "Our DFT code, r²SCAN relaxation (5 atoms, 512 k-points, 5 steps): 15 s on 4 vCPUs (AMD EPYC).", "Our DFT code, r²SCAN single point with band energies (5 atoms, 512 k-points, bands at 284 k-points): 19 s on 4 vCPUs (AMD EPYC).", "Our DFT code, r²SCAN single point with density of states (5 atoms, 243 k-points, 1,944-point k-mesh for the density of states): 16 s on 4 vCPUs (AMD EPYC).", "Our DFT code, r²SCAN+SOC single point with density of states (5 atoms, 243 k-points, 1,944-point k-mesh for the density of states): 14 s on 16 vCPUs (AMD EPYC).", "Together these used 11 vCPU-minutes."]}}